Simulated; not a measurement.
{"formula": "SrPtIn6", "space_group": "P4/mmm", "property": "phonon-limited electrical resistivity", "method": {"name": "Harmonic phonons and their coupling to the electrons by linear response in PBEsol, with spin–orbit coupling, and then the Boltzmann equation, whose result our own script scales to the converged plasma energy", "program": "dft", "known_error": "In our tests on 16 heavy metals it gave 0.6 to 1.3 times the measured resistivities, and typically 0.85 times."}, "notes": ["The mesh of phonons stands for a supercell 13 Å wide. The electrons' smearing of 0.4 eV, with which the phonons were calculated, can hide a weak charge-density wave. For the sums over the Fermi surface, the phonons and their coupling were interpolated onto a much denser mesh.", "The resistivity that is given without an axis is the inverse of the conductivity's mean over directions, the mean free path is a mean too, and the plasma energy a root mean square.", "In our tests on 19 superconductors, which were without spin–orbit coupling, λ in PBEsol missed the value inferred from experiment by a factor of 1.4 on average.", "It's in PBEsol since we don't run r²SCAN's linear response with spin–orbit coupling."], "caution": "Some of these results are doubtful; see the notes after them.", "values": {"resistivity_300K_microohm_cm": 20, "resistivity_by_axis_300K_microohm_cm": {"a": 17, "c": 33}, "resistivity_rise_300K_percent_per_K": 0.34, "resistivity_77K_microohm_cm": 4.4, "resistivity_of_8nm_wire_along_best_of_three_axes_300K_microohm_cm": 35, "current_weighted_mean_free_path_300K_nm": 10, "drude_lifetime_300K_fs": 11, "electronic_thermal_conductivity_by_wiedemann_franz_300K_W_per_m_K": 36, "plasma_energy_eV": 4.7, "plasma_energy_by_axis_eV": {"a": 5.1, "c": 3.8}, "root_mean_square_fermi_speed_1e6_m_per_s": 0.83, "states_of_both_spins_at_fermi_level_per_eV_per_atom": 0.31, "electron_phonon_coupling_lambda": 0.39, "transport_electron_phonon_coupling": 0.38, "phonon_energy_below_which_half_of_the_transport_coupling_lies_meV": 8.3, "phonon_energy_below_which_half_of_the_resistivity_at_77K_lies_meV": 7.0}, "structure": {"cell": {"a": 4.709, "c": 9.338}, "sites": [["Sr", "1a", 0, 0, 0], ["Pt", "1b", 0, 0, 0.5], ["In", "2h", 0.5, 0.5, 0.1478], ["In", "4i", 0, 0.5, 0.3371]], "relaxed_in": "r²SCAN", "starting_structure": "a calculated one from the Open Quantum Materials Database"}, "ground_state": {"method": "r²SCAN", "program": "dft", "energy_above_hull_meV_per_atom": 5, "magnetic_order": "none"}, "notes_on_the_results": {"notes": ["The values aren't for the structure given, but for the one to which it relaxes again in PBEsol without spin–orbit coupling, where its volume is 2.2% smaller.", "In μΩ cm, the resistivity is 1207 times the transport coupling, λ_tr, over the square of the plasma energy in eV, times 0.99 for how fully 300 K excites the phonons, and times 1.01 for the rest: the current favours the states that scatter least, and the bands change within kT of the Fermi level. The rise with temperature and the value at 77 K are by Ziman's formula, which at 77 K lay 10 to 80% above the full Boltzmann equation in our tests.", "The wire is a square one along a, the best of three directions at right angles, whose walls scatter every electron diffusely. Wires in other directions may differ: in our two tests on cubic metals, they gave up to 7% more in NiAl, and about twice as much in ReO₃.", "The mean free path isn't scaled to the converged plasma energy, and its convergence with the mesh for the Fermi surface wasn't checked. With an eighth of the points on the mesh for the Fermi surface, the resistivity comes out within 1%, and the wire's differs by under 1%. The full mesh's density of states is within 3% of the converged one. The phonons' own mesh wasn't refined. At q = (0, 0, 0.5), q = (0.5, 0, 0.5) and q = (0.5, 0.5, 0.5) in the reciprocal axes of the cell that is given, where a distortion would double the primitive cell, the phonons are merely interpolated, so an instability there could be missed."]}, "run_times": {"this_property": ["PBEsol single point, 2 runs (8 atoms): 8 s (75 k-points) and 26 s (432 k-points) on 4 vCPUs (Intel Xeon).", "PBEsol relaxation (8 atoms, 192 k-points, 5 steps): 19 s on 4 vCPUs (Intel Xeon).", "PBEsol+SOC DFPT electron–phonon coupling with its ground state, Boltzmann resistivity and Eliashberg equations (8 atoms, 216 k-points, 8-point q-mesh, 4,096-point fine k- and q-mesh): 2.1 h on 60 vCPUs (Intel Xeon).", "Together these used 125 vCPU-hours."]}}